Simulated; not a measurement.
{"formula": "ZrTi2NiPd3As4", "space_group": "Pm", "property": "relaxed structure and formation energy", "method": {"name": "r²SCAN", "program": "dft", "known_error": "On compounds other than oxides and halides in our tests, it missed measured formation enthalpies by 0.06 eV per atom and volumes by 1.6% on average. Its competing phases and elements may have used any of our builds. Put on one zero, their energies agreed within 0.13 meV per atom in nine of ten, but about one magnetic run in fifty ended in another state."}, "notes": ["A learned potential took the relaxation's first steps, and DFT finished it. No distortion of lower symmetry was looked for, except any that an order of spins or orbitals brings, so the crystal may be unstable against one.", "The hull is built from a list of measured and predicted phases of these elements, in the same method. Most of those were relaxed by a learned potential and then loosely by DFT, which in a few left the potential's cell as it was.", "In our tests the cohesive energies of 22 transition metals missed by 0.4 eV per atom on average, and a compound carries its elements' errors in proportion.", "The states at the Fermi level are averaged over about 0.1 eV.", "A label such as Ti1 counts that element's sites, in the structure's order.", "The formation energy is relative to ω-Zr (lower in r²SCAN than its usual form), ω-Ti (lower in r²SCAN than its usual form), ferromagnetic fcc Ni, fcc Pd (ferromagnetic in r²SCAN, unlike the real metal; the moments lower that metal by about 10 meV per Pd atom) and black As (not its usual form).", "Our list of phases has no other structure of this formula, so none was compared."], "values": {"formation_energy_eV_per_atom": -0.783, "energy_above_hull_meV_per_atom": 31, "cohesive_energy_eV_per_atom": 4.74, "band_gap_eV": 0.0, "states_at_fermi_level_per_eV_per_atom": 0.14, "unenhanced_sommerfeld_coefficient_mJ_per_K2_per_mol_of_atoms": 0.34, "density_g_per_cm3": 7.82, "volume_Å3_per_atom": 16.69, "magnetic_order": "none", "dimensions_of_bonding": 3, "is_polar": true, "nearest_neighbours_Å": {"Ni–As": 2.39, "Pd–As": 2.42, "Ti–As": 2.55, "Zr–As": 2.68}, "neighbours": {"Zr": "5 As (1 at 2.68, 2 at 2.76 and 2 at 2.79 Å), 2 Ni at 2.93 Å, 4 Pd (1 at 2.94, 2 at 2.96 and 1 at 3.17 Å) and 4 Ti (1 at 3.31, 1 at 3.39 and 2 at 3.41 Å)", "Ti1": "5 As (1 at 2.55, 2 at 2.57 and 2 at 2.71 Å), 2 Ni at 2.92 Å, 4 Pd (2 at 2.94, 1 at 3.01 and 1 at 3.26 Å) and 2 Zr at 3.31 and 3.39 Å", "Ti2": "5 As (2 at 2.67, 1 at 2.81 and 2 at 2.82 Å), 5 Pd (1 at 2.86, 2 at 2.92 and 2 at 2.96 Å), 1 Ni at 3.05 Å and 2 Zr at 3.41 Å", "Ni": "4 As (2 at 2.39, 1 at 2.42 and 1 at 2.49 Å), 2 Pd at 2.86 Å, 3 Ti (2 at 2.92 and 1 at 3.05 Å) and 2 Zr at 2.93 Å [NiAs₄ tetrahedron, angles 92 to 119°]", "Pd1": "4 As (1 at 2.45, 2 at 2.58 and 1 at 2.73 Å), 2 Pd at 2.76 Å, 3 Ti (2 at 2.92 and 1 at 3.26 Å) and 1 Zr at 2.94 Å [PdAs₄ tetrahedron, uneven bonds, angles 94 to 118°]", "Pd2": "4 As (1 at 2.42, 2 at 2.47 and 1 at 2.53 Å), 2 Ni at 2.86 Å, 3 Ti (2 at 2.96 and 1 at 3.01 Å) and 1 Zr at 3.17 Å [PdAs₄ tetrahedron, angles 98 to 121°]", "Pd3": "4 As (2 at 2.50, 1 at 2.51 and 1 at 2.76 Å), 2 Pd at 2.76 Å, 3 Ti (1 at 2.86 and 2 at 2.94 Å) and 2 Zr at 2.96 Å [PdAs₄ tetrahedron, uneven bonds, angles 96 to 118°]", "As1": "2 Ni at 2.39 Å, 2 Pd at 2.45 and 2.53 Å, 2 Ti at 2.67 Å and 1 Zr at 2.68 Å", "As2": "4 Pd (1 at 2.42, 2 at 2.50 and 1 at 2.73 Å) and 3 Ti (1 at 2.55 and 2 at 2.82 Å)", "As3": "1 Ni at 2.42 Å, 2 Ti at 2.57 Å, 3 Pd (2 at 2.58 and 1 at 2.76 Å) and 2 Zr at 2.79 Å", "As4": "3 Pd (2 at 2.47 and 1 at 2.51 Å), 1 Ni at 2.49 Å, 3 Ti (2 at 2.71 and 1 at 2.81 Å) and 2 Zr at 2.76 Å"}, "shortest_distances_of_other_pairs_Å": {"Zr–Zr": 3.78, "Ti–Ti": 3.78, "Ni–Ni": 3.78}, "lowest_mixture_of_other_formulas": [{"formula": "Ti3Ni2Pd2As4", "space_group": "Pm", "share_of_atoms": 0.5, "formation_energy_eV_per_atom": -0.757, "structure_is_from": "OQMD"}, {"formula": "Zr3Pd4As4", "space_group": "Pm", "share_of_atoms": 0.315, "formation_energy_eV_per_atom": -0.934, "structure_is_from": "OQMD"}, {"formula": "TiAs", "space_group": "P6_3/mmc", "share_of_atoms": 0.091, "formation_energy_eV_per_atom": -1.06, "structure_is_from": "the Materials Project"}, {"formula": "Pd5As2", "space_group": "P6_3", "share_of_atoms": 0.059, "formation_energy_eV_per_atom": -0.376, "structure_is_by_analogy": true}, {"formula": "ZrPd5As", "space_group": "P4/mmm", "share_of_atoms": 0.035, "formation_energy_eV_per_atom": -0.662, "structure_is_from": "Alexandria"}], "energy_above_that_mixture_meV_per_atom": 31}, "structure": {"cell": {"a": 6.421, "b": 3.784, "c": 7.561, "beta": 92.36}, "sites": [["Zr", "1a", 0, 0, 0], ["Ti", "1a", 0.4991, 0, 0.1267], ["Ti", "1b", 0.9219, 0.5, 0.6276], ["Ni", "1b", 0.3101, 0.5, 0.8745], ["Pd", "1a", 0.1025, 0, 0.3823], ["Pd", "1a", 0.5985, 0, 0.7408], ["Pd", "1b", 0.8221, 0.5, 0.2552], ["As", "1a", 0.206, 0, 0.6983], ["As", "1a", 0.6837, 0, 0.4316], ["As", "1b", 0.2407, 0.5, 0.1872], ["As", "1b", 0.6936, 0.5, 0.9371]], "relaxed_in": "r²SCAN", "before_relaxation": {"source": "a calculated one from the Open Quantum Materials Database", "space_group": "Pm", "cell": {"a": 6.429, "b": 3.815, "c": 7.616, "beta": 91.85}, "sites": [["Zr", "1a", 0, 0, 0], ["Ti", "1a", 0.4969, 0, 0.1279], ["Ti", "1b", 0.9235, 0.5, 0.6308], ["Ni", "1b", 0.31, 0.5, 0.8739], ["Pd", "1a", 0.1004, 0, 0.3825], ["Pd", "1a", 0.5998, 0, 0.7446], ["Pd", "1b", 0.8168, 0.5, 0.2587], ["As", "1a", 0.2067, 0, 0.6965], ["As", "1a", 0.6778, 0, 0.434], ["As", "1b", 0.2375, 0.5, 0.1879], ["As", "1b", 0.6939, 0.5, 0.9404]]}}, "notes_on_the_results": {"notes": ["Through its 5 As, Zr shares edges with 2 Zr, 4 Ti, 2 Ni and 4 Pd, and corners with 4 Ti, 2 Ni and 6 Pd. Through its 5 As, Ti1 shares edges with 2 Zr, 2 Ti, 2 Ni and 4 Pd, and corners with 4 Zr, 4 Ti (Ti–As–Ti 134 to 135°) and 8 Pd. Through its 5 As, Ti2 shares edges with 2 Zr, 2 Ti, 1 Ni and 5 Pd, and corners with 4 Ti (Ti–As–Ti 134 to 135°), 3 Ni and 5 Pd. Through its 4 As, Ni shares edges with 2 Zr, 3 Ti and 2 Pd, and corners with 2 Zr, 3 Ti, 2 Ni (Ni–As–Ni 104°) and 6 Pd. Through its 4 As, Pd1 shares edges with 1 Zr, 3 Ti and 2 Pd, and corners with 3 Zr, 3 Ti, 4 Ni and 4 Pd (Pd–As–Pd 94 to 113°). Through its 4 As, Pd2 shares edges with 1 Zr, 3 Ti and 2 Ni, and corners with 3 Zr, 5 Ti and 8 Pd (Pd–As–Pd 100 to 130°). Through its 4 As, Pd3 shares edges with 2 Zr, 3 Ti and 2 Pd, and corners with 5 Ti, 2 Ni and 6 Pd (Pd–As–Pd 98 to 130°).", "No lower state came from starting with parallel spins.", "It has no gap, as the valence and conduction bands overlap, by at least 0.30 eV."]}, "run_times": {"relaxation_and_ground_state": ["The learned potential PET-OMat, first guess at the structure, which DFT may not use (11 atoms): 9 s on 4 vCPUs (AMD EPYC).", "r²SCAN single point, 2 runs (11 atoms): 25 s (192 k-points, light settings) and 27 s (54 k-points, spin-polarised) on 4 vCPUs (AMD EPYC).", "r²SCAN single point, 3 runs (11 atoms): from 15 s (192 k-points, spin-polarised, light settings) to 18 s (480 k-points) on 16 vCPUs (AMD EPYC), summing to 48 s.", "r²SCAN relaxation (11 atoms, 210 k-points, 5 steps): 19 s on 16 vCPUs (AMD EPYC).", "r²SCAN single point with band energies, 3 runs (11 atoms, 240 k-points): from 15 s (bands at 35 k-points) to 52 s (bands at 1,148 k-points) on 16 vCPUs (AMD EPYC), summing to 93 s.", "Together these used 47 vCPU-minutes."]}}